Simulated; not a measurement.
{"formula": "CuIn2AsTe2", "space_group": "I-4m2", "property": "Seebeck coefficient against doping and temperature", "of": {"carriers": "electrons"}, "method": {"name": "Boltzmann equation at a constant relaxation time, on r²SCAN's bands with spin–orbit coupling and without rVV10", "program": "The DFT code and BoltzTraP2 26.3.1", "known_error": "In our tests on six undoped semimetals at 300 K, it had the wrong sign in four, and missed the measured coefficients by 9 to 177 μV/K. In later tests with the DFT code on ScAs and WSi₂, whose bands overlap by over 1 eV, it had the right signs, and missed their small coefficients by up to 7 μV/K. In our tests on 18 doped crystals with gaps under 1 eV in r²SCAN, it missed 76 measured coefficients by 24 μV/K in the median, and nine in ten by under 100."}, "notes": ["BoltzTraP2 interpolated the bands from 125 k-points that symmetry leaves distinct, and misses further points near the edges by about 7 meV.", "The undoped values hang on the gap, and the coefficient above all on the assumption that electrons and holes have the same relaxation time.", "Each mass is that of one parabolic band with as many electrons and the same conductivity or Seebeck coefficient. Those are of the electrons alone, and count the undoped crystal's own among them.", "The values without an axis are for grains of all orientations side by side.", "While one sign of carrier conducts, the coefficient depends on how the relaxation time changes with energy, and not on its length. The second set of values has scattering in proportion to the density of states, which in doped crystals missed measurements by more, nearly always falling short, and sometimes had the wrong sign.", "Doping only moves the Fermi level in the static crystal's bands, which is crude at 10²¹ per cm³. Phonon drag and polarons are left out, and whether the crystal can be so doped or so heated isn't calculated.", "The remaining notes are on the crystal's structure and ground state.", "r²SCAN+rVV10 puts Cu's and Ag's filled d levels too high, so such a compound's gap is typically 0.6 to 1.1 eV too narrow, and can close.", "With spin–orbit coupling a gap in r²SCAN+rVV10 is usually too narrow, so it needn't be nearer the real one than the gap without."], "caution": "Some of these results are doubtful; see the notes after them.", "structure": {"cell": {"a": 4.356, "c": 18.507}, "sites": [["Cu", "2a", 0, 0, 0], ["In", "4e", 0, 0, 0.3309], ["As", "2c", 0, 0.5, 0.25], ["Te", "4f", 0, 0.5, 0.5735]], "relaxed_in": "r²SCAN+rVV10", "starting_structure": "a calculated one, made by putting other elements into a structure from the Materials Project or the Crystallography Open Database and relaxing it with the learned potential PET-OMat"}, "values": {"net_doping_per_cm3": [1e+18, 1e+19, 1e+20, 1e+21], "seebeck_coefficient_microvolt_per_K": {"300 K": [-80, -45, null, null], "600 K": [-91, -95, null, null], "900 K": [-96, -139, null, null]}, "seebeck_coefficient_with_scattering_by_density_of_states_microvolt_per_K": {"300 K": [3, -2, null, null], "600 K": [-15, 3, null, null], "900 K": [-19, -3, null, null]}, "seebeck_coefficient_by_axis_microvolt_per_K": {"a": {"300 K": [-78, -45, null, null], "600 K": [-88, -95, null, null], "900 K": [-92, -140, null, null]}, "c": {"300 K": [-85, -45, null, null], "600 K": [-98, -95, null, null], "900 K": [-106, -138, null, null]}}, "conductivity_over_relaxation_time_1e18_per_ohm_m_s": {"300 K": [0.59, 2.7, null, null], "600 K": [0.96, 2.6, null, null], "900 K": [1.8, 2.7, null, null]}, "conductivity_over_relaxation_time_by_axis_1e18_per_ohm_m_s": {"a": {"300 K": [0.61, 2.7, null, null], "600 K": [0.97, 2.6, null, null], "900 K": [1.9, 2.7, null, null]}, "c": {"300 K": [0.56, 2.8, null, null], "600 K": [0.94, 2.6, null, null], "900 K": [1.8, 2.7, null, null]}}, "undoped_seebeck_coefficient_microvolt_per_K": {"300 K": -79, "600 K": -75, "900 K": -88}, "undoped_seebeck_coefficient_with_scattering_by_density_of_states_microvolt_per_K": {"300 K": -45, "600 K": -23, "900 K": -22}, "undoped_seebeck_coefficient_by_axis_microvolt_per_K": {"a": {"300 K": -78, "600 K": -71, "900 K": -82}, "c": {"300 K": -81, "600 K": -84, "900 K": -100}}, "undoped_conductivity_over_relaxation_time_1e18_per_ohm_m_s": {"300 K": 0.27, "600 K": 0.85, "900 K": 1.8}, "undoped_conductivity_over_relaxation_time_by_axis_1e18_per_ohm_m_s": {"a": {"300 K": 0.28, "600 K": 0.86, "900 K": 1.8}, "c": {"300 K": 0.25, "600 K": 0.83, "900 K": 1.7}}, "undoped_carriers_of_each_sign_per_cm3": {"300 K": 3.1e+17, "600 K": 1.9e+18, "900 K": 6.1e+18}, "fermi_level_above_the_conduction_band_bottom_eV": {"300 K": [0.12, 0.31, null, null], "600 K": [0.14, 0.28, null, null], "900 K": [0.18, 0.25, null, null]}, "conductivity_mass_in_electron_masses": {"300 K": [0.049, 0.1, null, null], "600 K": [0.074, 0.11, null, null], "900 K": [0.11, 0.13, null, null]}, "seebeck_mass_in_electron_masses": {"300 K": [0.03, 0.07, null, null], "600 K": [0.048, 0.081, null, null], "900 K": [0.094, 0.12, null, null]}, "highest_power_factor_over_relaxation_time_1e10_W_per_m_K2_s": {"300 K": 1.7, "600 K": 11, "900 K": 28}, "doping_at_that_power_factor_per_cm3": {"300 K": 4e+19, "600 K": 6e+19, "900 K": 1e+20}, "seebeck_coefficient_at_that_power_factor_microvolt_per_K": {"300 K": -48, "600 K": -110, "900 K": -152}, "gap_of_these_bands_eV": 0.02}, "ground_state": {"method": "r²SCAN+rVV10", "program": "dft", "energy_above_hull_meV_per_atom": 2, "magnetic_order": "none"}, "notes_on_the_results": {"notes": ["The undoped crystal's own electrons and holes change the coefficient by 10 μV/K or more up to 10¹⁸ per cm³ at 600 K and up to 10¹⁹ at 900 K, and the second set's often at heavier doping and lower temperature too. Those values hang on the gap, and on giving electrons and holes the same relaxation time. r²SCAN usually makes a gap too narrow. HSE06 gives these bands a gap of 0.44 eV.", "The bands have a gap of 0.02 eV, against a gap of 0.15 eV without spin–orbit coupling. A narrow gap or an overlap can change much with the method, and these results with it.", "Within 0.3 eV of their bottom, the conduction bands have minima at Γ (one valley).", "A null Seebeck coefficient at one doping is where the Fermi level would lie over 0.5 eV beyond the gap, which wasn't calculated.", "The highest power factor is sought among the dopings of 10¹⁷ to 10²¹ per cm³ that give the coefficient the carriers' own sign, and leave the Fermi level within 0.5 eV of the gap. At 300, 600 and 900 K it is still rising at one of those limits. At 300 K its coefficient is under 100 μV/K in size, so the carriers' own conduction of heat would leave a poor thermoelectric."]}, "run_times": {"this_property": ["r²SCAN single point, 2 runs (6 atoms): 3 s (64 k-points) and 7 s (243 k-points) on 4 vCPUs (AMD EPYC 9R45).", "r²SCAN single point with band energies, 3 runs (6 atoms, 147 k-points): from 6 s (bands at 3 k-points) to 12 s (bands at 65 k-points) on 4 vCPUs, summing to 25 s.", "r²SCAN+SOC single point with band energies, 3 runs (6 atoms, 100 k-points): from 12 s (bands at 30 k-points) to 24 s (bands at 84 k-points) on 16 vCPUs (AMD EPYC), summing to 52 s.", "r²SCAN+SOC single point with band energies (6 atoms, 100 k-points, bands at 3 k-points): 25 s on 4 vCPUs (AMD EPYC).", "BoltzTraP2, band interpolation and Boltzmann transport (6 atoms, 8 bands, 125 irreducible k-points): 9 s on 4 vCPUs (AMD EPYC).", "BoltzTraP2, band interpolation and search for valleys (6 atoms, 8 bands, 125 irreducible k-points): 7 s on 4 vCPUs (AMD EPYC).", "Together these used 19 vCPU-minutes."]}}